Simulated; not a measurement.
{"formula": "KF", "space_group": "Fm-3m", "property": "the optical frequencies, with the atoms that move in each", "method": {"name": "lattice dynamics at Γ, starting from the crystal as relaxed in MS2", "program": "VASP 6.6.1", "run_in": "MS2", "as_run": ["VASP calculated the vibrations at Γ from displacements in MS2, for the relaxed crystal."], "in_general": "The harmonic frequencies at the zone centre of the primitive cell are calculated in the ground state's own method and magnetic order, for a metal or an insulator. They leave out the longitudinal shift, anharmonicity and the rest of the zone, so they can't show that a crystal is stable. Against 15 or more crystals' measurements, r²SCAN's and HSE06's highest frequency was typically 2 or 3% off, more if soft. Our DFT code gives the force constants, or VASP the forces on displaced atoms, from which our own scripts take them. The scripts impose the crystal's symmetry and the acoustic sum rule, and find the modes."}, "notes": ["VASP calculated the vibrations at Γ from displacements in MS2, for the relaxed crystal."], "structure": {"cell": {"a": 5.331}, "sites": [["K", "4a", 0, 0, 0], ["F", "4b", 0.5, 0.5, 0.5]], "relaxed_in": "MS2", "starting_structure": "a measured one from the Crystallography Open Database"}, "values": {"lowest_optical_vibration_at_Γ_in_cm⁻¹": 184, "highest_vibration_at_Γ_without_the_longitudinal_shift_in_cm⁻¹": 184}, "notes_on_the_results": {"notes": ["Optical vibrations at Γ in cm⁻¹: 184 (×3). Its kinetic energy is 67% F and 33% K. In a polar crystal these are the transverse frequencies.", "Each element's frequency in cm⁻¹, if one of its atoms moved in every primitive cell, all in step, with the other atoms held, as a root mean square over sites and directions: K 105 and F 151. That leaves out the forces between an atom and its own copies, the nearest 3.8 Å away, so an atom that moved alone could be far faster. The root mean square of all the frequencies at Γ, with the three acoustic ones as zero, is 130 cm⁻¹."]}, "run_times": {"this_calculation": ["VASP, MS2 forces in one displaced cell for Γ phonons, 2 runs (2 atoms, 6×6×6 k-mesh): 16 to 22 s each on 16 vCPUs (AMD EPYC)."]}}